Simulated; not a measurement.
{"material": "amorphous P₀.₅Ti₀.₅O₁.₉₃N₀.₂₁ on GaN", "family": "amorphous insulators on GaN and silicon carbide", "design": {"channel": "GaN", "host": "Ti", "guest": "P", "share": 0.5, "nitrogen": 0.1}, "what": "one periodic stack of amorphous P₀.₅Ti₀.₅O₁.₉₃N₀.₂₁ and GaN(0001), with two interfaces", "formula": "Ga120Ti18H18N128O78P18", "method": "Quenched from the melt with the learned potential PET-MAD, and partly relaxed in r²SCAN with the channel's inner planes held. The barriers use this stack's line-up, HSE06 edges for the channel, and dielectric-dependent PBE0 edges for the vibrating glass. The channel is two mirrored halves, whose backs are capped with hydrogen and face each other across a gap.", "check_against_measurements": {"summary": "Barriers for holes were compared with 18 photoemission values from three groups, mostly of simple oxides on GaN. A change of insulator within one group's values was 0.63 eV off, against 1.03 eV for predicting no change, but among the metal oxides alone it was hardly better than predicting no change. Barriers for electrons failed the same check (1.6 eV off, no better than no change), and oxynitrides, the interface's own dipole and the other properties are unchecked.", "properties": {"barrier for holes": {"bar": "missed, with an error in a change of 0.63 eV, where 0.5 was allowed and predicting no change gives 1.03", "least_change_taken_as_resolved": "0.65 eV"}}, "failed": {"barrier for electrons": "an error in a change of 1.63 eV, against a bar of 0.50 and 1.60 for predicting no change"}}, "known_limit": "Against 12 measured cases on GaN and SiC, ten of this method's conduction edges were within about 0.8 eV, as often high as low. MgO's was about 3 eV too low, and that of an oxide of Al and Ti 1.5 eV too high. So a change in the barrier for electrons between insulators was no better than predicting none.", "caveats": ["By our own rule, a cell is partly crystallised if its cations' strongest Bragg peak is over half a perfect crystal's. Glassy ones have 0.15 to 0.4 of it, and some lie between.", "The hybrid's gaps of these glasses can miss those of real films by about 2 eV either way. Silica's is 9.9 eV against a measured 8.9 (Afanas'ev and Stesmans, 2000), and MgO's barriers on GaN are 2.3 eV for holes and 0.1 for electrons, against a measured 1.2 and 2.8 (Supardan and colleagues, 2019)."], "against_photoemission": "This very pair wasn't compared. In the check's TiO₂ on GaN, the insulator's conduction edge over the channel's valence edge is 0.53 eV above one group's measured value, and the barrier for holes is 0.34 eV above one group's measured value. Nitrogen moves the valence edge, and this design may miss by another amount.", "quench_ps": 13.8, "partly_crystallised": false, "strongest_bragg_peak_of_the_cations": 0.212, "barriers_ev": {"electrons": 2.767, "holes": -0.378}, "r2scan_gap_at_one_k_point_ev": 0.047, "largest_force_left_ev_angstrom": 0.416, "structure_from_learned_potential": {"lattice_angstrom": [[9.567, 5.524, 0.0], [-9.567, 5.524, 0.0], [0.0, 0.0, 49.222]], "sites_fractional": [["Ga", 0.999, 0.5041, 0.5712], ["Ga", 0.1662, 0.8417, 0.5708], ["Ga", 0.0061, 0.0146, 0.5737], ["Ga", 0.1679, 0.3378, 0.5699], ["Ga", 0.3495, 0.6663, 0.5728], ["Ga", 0.3388, 0.167, 0.5703], ["Ga", 0.499, 0.4908, 0.5684], ["Ga", 0.6751, 0.836, 0.5687], ["Ga", 0.5122, 0.001, 0.5702], ["Ga", 0.6695, 0.3353, 0.5689], ["Ga", 0.8423, 0.6788, 0.5637], ["Ga", 0.8379, 0.1732, 0.5708], ["N", 0.1737, 0.67, 0.5615], ["N", 0.3428, 0.0011, 0.5581], ["N", 0.1751, 0.1736, 0.5578], ["N", 0.3376, 0.4997, 0.557], ["N", 0.5052, 0.8328, 0.557], ["N", 0.5029, 0.3312, 0.5558], ["N", 0.6644, 0.6608, 0.5559], ["N", 0.8385, 0.0069, 0.5573], ["N", 0.6705, 0.1702, 0.5568], ["N", 0.8358, 0.502, 0.5562], ["N", 0.0103, 0.8546, 0.5547], ["N", 0.0011, 0.3406, 0.557], ["Ga", 0.1679, 0.6671, 0.5186], ["Ga", 0.3352, 0.0006, 0.5178], ["Ga", 0.1672, 0.1666, 0.518], ["Ga", 0.3333, 0.4998, 0.5172], ["Ga", 0.5002, 0.833, 0.5173], ["Ga", 0.5, 0.3327, 0.5166], ["Ga", 0.6651, 0.6655, 0.5163], ["Ga", 0.8354, 0.0015, 0.5177], ["Ga", 0.6672, 0.1666, 0.5172], ["Ga", 0.8336, 0.4986, 0.5166], ["Ga", 0.0032, 0.8386, 0.5163], ["Ga", 0.9996, 0.3339, 0.5174], ["N", 0.0, 0.5, 0.5043], ["N", 0.1667, 0.8333, 0.5043], ["N", 0.0, 0.0, 0.5043], ["N", 0.1667, 0.3333, 0.5043], ["N", 0.3333, 0.6667, 0.5043], ["N", 0.3333, 0.1667, 0.5043], ["N", 0.5, 0.5, 0.5043], ["N", 0.6667, 0.8333, 0.5043], ["N", 0.5, 0.0, 0.5043], ["N", 0.6667, 0.3333, 0.5043], ["N", 0.8333, 0.6667, 0.5043], ["N", 0.8333, 0.1667, 0.5043], ["Ga", 0.0, 0.5, 0.4645], ["Ga", 0.1667, 0.8333, 0.4645], ["Ga", 0.0, 0.0, 0.4645], ["Ga", 0.1667, 0.3333, 0.4645], ["Ga", 0.3333, 0.6667, 0.4645], ["Ga", 0.3333, 0.1667, 0.4645], ["Ga", 0.5, 0.5, 0.4645], ["Ga", 0.6667, 0.8333, 0.4645], ["Ga", 0.5, 0.0, 0.4645], ["Ga", 0.6667, 0.3333, 0.4645], ["Ga", 0.8333, 0.6667, 0.4645], ["Ga", 0.8333, 0.1667, 0.4645], ["N", 0.1667, 0.6667, 0.4515], ["N", 0.3333, 1.0, 0.4515], ["N", 0.1667, 0.1667, 0.4515], ["N", 0.3333, 0.5, 0.4515], ["N", 0.5, 0.8333, 0.4515], ["N", 0.5, 0.3333, 0.4515], ["N", 0.6667, 0.6667, 0.4515], ["N", 0.8333, 1.0, 0.4515], ["N", 0.6667, 0.1667, 0.4515], ["N", 0.8333, 0.5, 0.4515], ["N", 0.0, 0.8333, 0.4515], ["N", 1.0, 0.3333, 0.4515], ["Ga", 0.1667, 0.6667, 0.4117], ["Ga", 0.3333, 1.0, 0.4117], ["Ga", 0.1667, 0.1667, 0.4117], ["Ga", 0.3333, 0.5, 0.4117], ["Ga", 0.5, 0.8333, 0.4117], ["Ga", 0.5, 0.3333, 0.4117], ["Ga", 0.6667, 0.6667, 0.4117], ["Ga", 0.8333, 1.0, 0.4117], ["Ga", 0.6667, 0.1667, 0.4117], ["Ga", 0.8333, 0.5, 0.4117], ["Ga", 0.0, 0.8333, 0.4117], ["Ga", 1.0, 0.3333, 0.4117], ["N", 0.0, 0.5, 0.3987], ["N", 0.1667, 0.8333, 0.3987], ["N", 0.0, 0.0, 0.3987], ["N", 0.1667, 0.3333, 0.3987], ["N", 0.3333, 0.6667, 0.3987], ["N", 0.3333, 0.1667, 0.3987], ["N", 0.5, 0.5, 0.3987], ["N", 0.6667, 0.8333, 0.3987], ["N", 0.5, 0.0, 0.3987], ["N", 0.6667, 0.3333, 0.3987], ["N", 0.8333, 0.6667, 0.3987], ["N", 0.8333, 0.1667, 0.3987], ["Ga", 0.0, 0.5, 0.359], ["Ga", 0.1667, 0.8333, 0.359], ["Ga", 0.0, 0.0, 0.359], ["Ga", 0.1667, 0.3333, 0.359], ["Ga", 0.3333, 0.6667, 0.359], ["Ga", 0.3333, 0.1667, 0.359], ["Ga", 0.5, 0.5, 0.359], ["Ga", 0.6667, 0.8333, 0.359], ["Ga", 0.5, 0.0, 0.359], ["Ga", 0.6667, 0.3333, 0.359], ["Ga", 0.8333, 0.6667, 0.359], ["Ga", 0.8333, 0.1667, 0.359], ["N", 0.1667, 0.6667, 0.346], ["N", 0.3333, 1.0, 0.346], ["N", 0.1667, 0.1667, 0.346], ["N", 0.3333, 0.5, 0.346], ["N", 0.5, 0.8333, 0.346], ["N", 0.5, 0.3333, 0.346], ["N", 0.6667, 0.6667, 0.346], ["N", 0.8333, 1.0, 0.346], ["N", 0.6667, 0.1667, 0.346], ["N", 0.8333, 0.5, 0.346], ["N", 0.0, 0.8333, 0.346], ["N", 1.0, 0.3333, 0.346], ["H", 0.3333, 1.0, 0.3252], ["H", 0.1667, 0.1667, 0.3252], ["H", 0.3333, 0.5, 0.3252], ["H", 0.5, 0.8333, 0.3252], ["H", 0.6667, 0.6667, 0.3252], ["H", 0.6667, 0.1667, 0.3252], ["H", 0.8333, 0.5, 0.3252], ["H", 0.0, 0.8333, 0.3252], ["H", 1.0, 0.3333, 0.3252], ["Ga", 0.0004, 0.5007, 0.0006], ["Ga", 0.1639, 0.8333, 0.0018], ["Ga", 0.9945, 0.9964, 0.997], ["Ga", 0.1715, 0.3354, 0.9998], ["Ga", 0.3288, 0.6666, 0.0001], ["Ga", 0.3333, 0.164, 0.0006], ["Ga", 0.5, 0.5004, 0.0023], ["Ga", 0.6665, 0.8273, 0.0001], ["Ga", 0.5006, 0.9986, 0.0071], ["Ga", 0.6658, 0.3317, 0.0015], ["Ga", 0.8301, 0.6647, 0.0009], ["Ga", 0.8351, 0.1671, 0.0021], ["N", 0.1643, 0.6683, 0.014], ["N", 0.3334, 0.9982, 0.0141], ["N", 0.1638, 0.1624, 0.0113], ["N", 0.334, 0.5033, 0.0134], ["N", 0.5004, 0.8308, 0.0124], ["N", 0.4979, 0.3301, 0.0129], ["N", 0.6666, 0.6654, 0.0151], ["N", 0.8311, 0.9976, 0.0121], ["N", 0.6669, 0.1654, 0.0145], ["N", 0.8324, 0.4984, 0.0129], ["N", 0.9963, 0.8336, 0.0126], ["N", 0.0038, 0.3344, 0.0127], ["Ga", 0.1664, 0.6668, 0.0533], ["Ga", 0.332, 0.9998, 0.0541], ["Ga", 0.1654, 0.1656, 0.0521], ["Ga", 0.3333, 0.5004, 0.053], ["Ga", 0.5002, 0.831, 0.0534], ["Ga", 0.4997, 0.333, 0.0531], ["Ga", 0.6671, 0.6666, 0.0537], ["Ga", 0.8335, 0.999, 0.0525], ["Ga", 0.6681, 0.1678, 0.0543], ["Ga", 0.8339, 0.5006, 0.0529], ["Ga", 0.9988, 0.8337, 0.0526], ["Ga", 0.0016, 0.3343, 0.0529], ["N", 0.0, 0.5, 0.0658], ["N", 0.1667, 0.8333, 0.0658], ["N", 0.0, 0.0, 0.0658], ["N", 0.1667, 0.3333, 0.0658], ["N", 0.3333, 0.6667, 0.0658], ["N", 0.3333, 0.1667, 0.0658], ["N", 0.5, 0.5, 0.0658], ["N", 0.6667, 0.8333, 0.0658], ["N", 0.5, 0.0, 0.0658], ["N", 0.6667, 0.3333, 0.0658], ["N", 0.8333, 0.6667, 0.0658], ["N", 0.8333, 0.1667, 0.0658], ["Ga", 0.0, 0.5, 0.1055], ["Ga", 0.1667, 0.8333, 0.1055], ["Ga", 0.0, 0.0, 0.1055], ["Ga", 0.1667, 0.3333, 0.1055], ["Ga", 0.3333, 0.6667, 0.1055], ["Ga", 0.3333, 0.1667, 0.1055], ["Ga", 0.5, 0.5, 0.1055], ["Ga", 0.6667, 0.8333, 0.1055], ["Ga", 0.5, 0.0, 0.1055], ["Ga", 0.6667, 0.3333, 0.1055], ["Ga", 0.8333, 0.6667, 0.1055], ["Ga", 0.8333, 0.1667, 0.1055], ["N", 0.1667, 0.6667, 0.1185], ["N", 0.3333, 1.0, 0.1185], ["N", 0.1667, 0.1667, 0.1185], ["N", 0.3333, 0.5, 0.1185], ["N", 0.5, 0.8333, 0.1185], ["N", 0.5, 0.3333, 0.1185], ["N", 0.6667, 0.6667, 0.1185], ["N", 0.8333, 1.0, 0.1185], ["N", 0.6667, 0.1667, 0.1185], ["N", 0.8333, 0.5, 0.1185], ["N", 0.0, 0.8333, 0.1185], ["N", 1.0, 0.3333, 0.1185], ["Ga", 0.1667, 0.6667, 0.1583], ["Ga", 0.3333, 1.0, 0.1583], ["Ga", 0.1667, 0.1667, 0.1583], ["Ga", 0.3333, 0.5, 0.1583], ["Ga", 0.5, 0.8333, 0.1583], ["Ga", 0.5, 0.3333, 0.1583], ["Ga", 0.6667, 0.6667, 0.1583], ["Ga", 0.8333, 1.0, 0.1583], ["Ga", 0.6667, 0.1667, 0.1583], ["Ga", 0.8333, 0.5, 0.1583], ["Ga", 0.0, 0.8333, 0.1583], ["Ga", 1.0, 0.3333, 0.1583], ["N", 0.0, 0.5, 0.1713], ["N", 0.1667, 0.8333, 0.1713], ["N", 0.0, 0.0, 0.1713], ["N", 0.1667, 0.3333, 0.1713], ["N", 0.3333, 0.6667, 0.1713], ["N", 0.3333, 0.1667, 0.1713], ["N", 0.5, 0.5, 0.1713], ["N", 0.6667, 0.8333, 0.1713], ["N", 0.5, 0.0, 0.1713], ["N", 0.6667, 0.3333, 0.1713], ["N", 0.8333, 0.6667, 0.1713], ["N", 0.8333, 0.1667, 0.1713], ["Ga", 0.0, 0.5, 0.2111], ["Ga", 0.1667, 0.8333, 0.2111], ["Ga", 0.0, 0.0, 0.2111], ["Ga", 0.1667, 0.3333, 0.2111], ["Ga", 0.3333, 0.6667, 0.2111], ["Ga", 0.3333, 0.1667, 0.2111], ["Ga", 0.5, 0.5, 0.2111], ["Ga", 0.6667, 0.8333, 0.2111], ["Ga", 0.5, 0.0, 0.2111], ["Ga", 0.6667, 0.3333, 0.2111], ["Ga", 0.8333, 0.6667, 0.2111], ["Ga", 0.8333, 0.1667, 0.2111], ["N", 0.1667, 0.6667, 0.2241], ["N", 0.3333, 1.0, 0.2241], ["N", 0.1667, 0.1667, 0.2241], ["N", 0.3333, 0.5, 0.2241], ["N", 0.5, 0.8333, 0.2241], ["N", 0.5, 0.3333, 0.2241], ["N", 0.6667, 0.6667, 0.2241], ["N", 0.8333, 1.0, 0.2241], ["N", 0.6667, 0.1667, 0.2241], ["N", 0.8333, 0.5, 0.2241], ["N", 0.0, 0.8333, 0.2241], ["N", 1.0, 0.3333, 0.2241], ["H", 0.3333, 1.0, 0.2448], ["H", 0.1667, 0.1667, 0.2448], ["H", 0.3333, 0.5, 0.2448], ["H", 0.5, 0.8333, 0.2448], ["H", 0.6667, 0.6667, 0.2448], ["H", 0.6667, 0.1667, 0.2448], ["H", 0.8333, 0.5, 0.2448], ["H", 0.0, 0.8333, 0.2448], ["H", 1.0, 0.3333, 0.2448], ["N", 0.0248, 0.7395, 0.6444], ["Ti", 0.5666, 0.5648, 0.717], ["O", 0.6478, 0.3196, 0.8552], ["O", 0.0191, 0.5213, 0.9635], ["O", 0.7386, 0.6736, 0.7352], ["O", 0.5905, 0.3354, 0.9077], ["O", 0.8514, 0.3021, 0.7776], ["O", 0.9318, 0.5094, 0.6134], ["O", 0.6352, 0.1104, 0.741], ["O", 0.6505, 0.3311, 0.6073], ["O", 0.9655, 0.3145, 0.6529], ["O", 0.8007, 0.6632, 0.9633], ["O", 0.0866, 0.7045, 0.9169], ["P", 0.7265, 0.2159, 0.9491], ["O", 0.3485, 0.1318, 0.9636], ["Ti", 0.9996, 0.0219, 0.9243], ["O", 0.724, 0.2797, 0.7015], ["O", 0.7275, 0.8047, 0.6025], ["Ti", 0.2277, 0.7162, 0.7938], ["O", 0.2005, 0.3009, 0.6564], ["O", 0.7831, 0.2765, 0.9218], ["Ti", 0.1595, 0.609, 0.941], ["O", 0.3509, 0.386, 0.9189], ["O", 0.8495, 0.038, 0.8478], ["Ti", 0.6878, 0.8724, 0.6795], ["Ti", 0.178, 0.4721, 0.7332], ["P", 0.5136, 0.3138, 0.6215], ["O", 0.617, 0.4545, 0.8161], ["O", 0.8128, 0.4508, 0.6631], ["O", 0.0568, 0.5471, 0.7855], ["O", 0.6796, 0.5706, 0.6826], ["P", 0.9355, 0.4464, 0.7664], ["P", 0.2569, 0.0007, 0.9468], ["O", 0.5621, 0.3938, 0.7167], ["P", 0.9575, 0.6964, 0.9049], ["O", 0.0959, 0.2141, 0.9261], ["O", 0.9406, 0.8204, 0.9086], ["Ti", 0.6085, 0.6592, 0.6212], ["O", 0.7034, 0.0379, 0.6982], ["P", 0.9122, 0.6384, 0.6221], ["N", 0.0204, 0.1578, 0.8069], ["Ti", 0.0622, 0.162, 0.7694], ["O", 0.4683, 0.8925, 0.6606], ["P", 0.4368, 0.6954, 0.7572], ["O", 0.8527, 0.5682, 0.8918], ["O", 0.9698, 0.8032, 0.776], ["O", 0.4805, 0.8337, 0.9175], ["P", 0.6606, 0.6503, 0.9534], ["O", 0.5332, 0.0706, 0.8971], ["Ti", 0.7138, 0.0263, 0.7636], ["N", 0.7252, 0.0224, 0.8021], ["Ti", 0.6369, 0.3831, 0.6844], ["O", 0.9342, 0.6689, 0.7042], ["O", 0.5935, 0.0592, 0.9464], ["Ti", 0.8381, 0.3433, 0.6395], ["O", 0.2336, 0.364, 0.9641], ["O", 0.7706, 0.6149, 0.6327], ["O", 0.0038, 0.4466, 0.7385], ["O", 0.8421, 0.8508, 0.6791], ["P", 0.1833, 0.8423, 0.6326], ["O", 0.6474, 0.6313, 0.9227], ["O", 0.574, 0.8433, 0.7554], ["O", 0.1491, 0.3762, 0.6054], ["Ti", 0.8665, 0.6988, 0.6752], ["P", 0.4931, 0.9697, 0.9211], ["O", 0.152, 0.3944, 0.6989], ["P", 0.1186, 0.9043, 0.7647], ["O", 0.8525, 0.5218, 0.7592], ["O", 0.0522, 0.2518, 0.8724], ["N", 0.8375, 0.1903, 0.609], ["O", 0.2287, 0.7411, 0.8263], ["O", 0.7964, 0.1905, 0.8749], ["P", 0.8677, 0.079, 0.816], ["O", 0.1793, 0.4698, 0.9244], ["O", 0.2518, 0.7551, 0.6253], ["Ti", 0.9016, 0.6907, 0.742], ["O", 0.8313, 0.192, 0.965], ["P", 0.6018, 0.4231, 0.8449], ["O", 0.0305, 0.0877, 0.6087], ["O", 0.1837, 0.9153, 0.606], ["O", 0.5745, 0.9815, 0.606], ["O", 0.2678, 0.9559, 0.6539], ["Ti", 0.4626, 0.0483, 0.6617], ["P", 0.7047, 0.0671, 0.6246], ["O", 0.3487, 0.9487, 0.9323], ["O", 0.5878, 0.743, 0.7026], ["O", 0.5375, 0.516, 0.9657], ["O", 0.4783, 0.5828, 0.7497], ["O", 0.3902, 0.6905, 0.7872], ["P", 0.9066, 0.1407, 0.8741], ["O", 0.7443, 0.9833, 0.6429], ["P", 0.2168, 0.3581, 0.9329], ["O", 0.5126, 0.4536, 0.6104], ["O", 0.1792, 0.0282, 0.9248], ["O", 0.385, 0.1933, 0.6073], ["O", 0.8767, 0.035, 0.8983], ["O", 0.1558, 0.0591, 0.7679], ["Ti", 0.3889, 0.7129, 0.6413], ["O", 0.0956, 0.8578, 0.735], ["O", 0.1658, 0.3351, 0.7572], ["O", 0.3, 0.6877, 0.964], ["Ti", 0.5324, 0.4566, 0.9034], ["O", 0.6537, 0.78, 0.9632], ["N", 0.5424, 0.4787, 0.867], ["Ti", 0.0526, 0.2381, 0.6284], ["O", 0.6749, 0.3009, 0.9647], ["O", 0.4385, 0.6586, 0.6059], ["P", 0.2625, 0.4285, 0.6761], ["O", 0.1606, 0.8761, 0.965], ["O", 0.4933, 0.0768, 0.6981], ["P", 0.6455, 0.1274, 0.7101], ["O", 0.9639, 0.9916, 0.9594], ["N", 0.3046, 0.6596, 0.7388], ["O", 0.6583, 0.1515, 0.6447], ["N", 0.5119, 0.2816, 0.653], ["O", 0.5741, 0.7201, 0.6513], ["O", 0.3953, 0.4557, 0.691], ["N", 0.2884, 0.5674, 0.6606], ["Ti", 0.6771, 0.25, 0.8881], ["O", 0.9396, 0.7157, 0.5956], ["O", 0.2296, 0.8822, 0.7789], ["O", 0.8861, 0.0643, 0.7541]]}, "structure_after_r2scan": {"lattice_angstrom": [[9.567, 5.524, 0.0], [-9.567, 5.524, 0.0], [0.0, 0.0, 49.222]], "sites_fractional": [["Ga", 0.995, 0.4991, 0.5709], ["Ga", 0.1639, 0.8383, 0.5706], ["Ga", 0.0017, 0.0089, 0.5741], ["Ga", 0.1625, 0.3339, 0.5705], ["Ga", 0.3426, 0.6621, 0.5737], ["Ga", 0.334, 0.1642, 0.5698], ["Ga", 0.4957, 0.4891, 0.5689], ["Ga", 0.6688, 0.8307, 0.569], ["Ga", 0.5076, 0.9978, 0.5705], ["Ga", 0.6642, 0.3313, 0.5694], ["Ga", 0.8368, 0.6734, 0.5639], ["Ga", 0.8316, 0.167, 0.5717], ["N", 0.1691, 0.6665, 0.5613], ["N", 0.3387, 0.9984, 0.558], ["N", 0.1699, 0.17, 0.5579], ["N", 0.333, 0.4966, 0.5573], ["N", 0.4996, 0.8285, 0.5572], ["N", 0.4995, 0.3293, 0.5557], ["N", 0.6607, 0.6583, 0.5556], ["N", 0.8335, 0.0011, 0.5576], ["N", 0.6662, 0.1671, 0.5568], ["N", 0.8321, 0.4985, 0.5565], ["N", 0.0064, 0.8474, 0.555], ["N", 0.9951, 0.3347, 0.5569], ["Ga", 0.1675, 0.6667, 0.5188], ["Ga", 0.3348, 0.0002, 0.518], ["Ga", 0.1663, 0.1664, 0.5182], ["Ga", 0.3329, 0.4995, 0.5177], ["Ga", 0.4996, 0.8325, 0.5177], ["Ga", 0.4999, 0.3328, 0.5167], ["Ga", 0.6646, 0.6654, 0.5164], ["Ga", 0.8346, 0.0008, 0.5181], ["Ga", 0.6669, 0.1664, 0.5175], ["Ga", 0.8332, 0.4983, 0.5168], ["Ga", 0.0028, 0.8381, 0.5166], ["Ga", 0.9987, 0.333, 0.5176], ["N", 0.0, 0.5, 0.5043], ["N", 0.1667, 0.8333, 0.5043], ["N", 0.0, 0.0, 0.5043], ["N", 0.1667, 0.3333, 0.5043], ["N", 0.3333, 0.6667, 0.5043], ["N", 0.3333, 0.1667, 0.5043], ["N", 0.5, 0.5, 0.5043], ["N", 0.6667, 0.8333, 0.5043], ["N", 0.5, 0.0, 0.5043], ["N", 0.6667, 0.3333, 0.5043], ["N", 0.8333, 0.6667, 0.5043], ["N", 0.8333, 0.1667, 0.5043], ["Ga", 0.0, 0.5, 0.4645], ["Ga", 0.1667, 0.8333, 0.4645], ["Ga", 0.0, 0.0, 0.4645], ["Ga", 0.1667, 0.3333, 0.4645], ["Ga", 0.3333, 0.6667, 0.4645], ["Ga", 0.3333, 0.1667, 0.4645], ["Ga", 0.5, 0.5, 0.4645], ["Ga", 0.6667, 0.8333, 0.4645], ["Ga", 0.5, 0.0, 0.4645], ["Ga", 0.6667, 0.3333, 0.4645], ["Ga", 0.8333, 0.6667, 0.4645], ["Ga", 0.8333, 0.1667, 0.4645], ["N", 0.1667, 0.6667, 0.4515], ["N", 0.3333, 1.0, 0.4515], ["N", 0.1667, 0.1667, 0.4515], ["N", 0.3333, 0.5, 0.4515], ["N", 0.5, 0.8333, 0.4515], ["N", 0.5, 0.3333, 0.4515], ["N", 0.6667, 0.6667, 0.4515], ["N", 0.8333, 1.0, 0.4515], ["N", 0.6667, 0.1667, 0.4515], ["N", 0.8333, 0.5, 0.4515], ["N", 0.0, 0.8333, 0.4515], ["N", 1.0, 0.3333, 0.4515], ["Ga", 0.1667, 0.6667, 0.4117], ["Ga", 0.3333, 1.0, 0.4117], ["Ga", 0.1667, 0.1667, 0.4117], ["Ga", 0.3333, 0.5, 0.4117], ["Ga", 0.5, 0.8333, 0.4117], ["Ga", 0.5, 0.3333, 0.4117], ["Ga", 0.6667, 0.6667, 0.4117], ["Ga", 0.8333, 1.0, 0.4117], ["Ga", 0.6667, 0.1667, 0.4117], ["Ga", 0.8333, 0.5, 0.4117], ["Ga", 0.0, 0.8333, 0.4117], ["Ga", 1.0, 0.3333, 0.4117], ["N", 0.0, 0.5, 0.3987], ["N", 0.1667, 0.8333, 0.3987], ["N", 0.0, 0.0, 0.3987], ["N", 0.1667, 0.3333, 0.3987], ["N", 0.3333, 0.6667, 0.3987], ["N", 0.3333, 0.1667, 0.3987], ["N", 0.5, 0.5, 0.3987], ["N", 0.6667, 0.8333, 0.3987], ["N", 0.5, 0.0, 0.3987], ["N", 0.6667, 0.3333, 0.3987], ["N", 0.8333, 0.6667, 0.3987], ["N", 0.8333, 0.1667, 0.3987], ["Ga", 0.0, 0.5, 0.359], ["Ga", 0.1667, 0.8333, 0.359], ["Ga", 0.0, 0.0, 0.359], ["Ga", 0.1667, 0.3333, 0.359], ["Ga", 0.3333, 0.6667, 0.359], ["Ga", 0.3333, 0.1667, 0.359], ["Ga", 0.5, 0.5, 0.359], ["Ga", 0.6667, 0.8333, 0.359], ["Ga", 0.5, 0.0, 0.359], ["Ga", 0.6667, 0.3333, 0.359], ["Ga", 0.8333, 0.6667, 0.359], ["Ga", 0.8333, 0.1667, 0.359], ["N", 0.1667, 0.6667, 0.346], ["N", 0.3333, 1.0, 0.346], ["N", 0.1667, 0.1667, 0.346], ["N", 0.3333, 0.5, 0.346], ["N", 0.5, 0.8333, 0.346], ["N", 0.5, 0.3333, 0.346], ["N", 0.6667, 0.6667, 0.346], ["N", 0.8333, 1.0, 0.346], ["N", 0.6667, 0.1667, 0.346], ["N", 0.8333, 0.5, 0.346], ["N", 0.0, 0.8333, 0.346], ["N", 1.0, 0.3333, 0.346], ["H", 0.3333, 1.0, 0.3252], ["H", 0.1667, 0.1667, 0.3252], ["H", 0.3333, 0.5, 0.3252], ["H", 0.5, 0.8333, 0.3252], ["H", 0.6667, 0.6667, 0.3252], ["H", 0.6667, 0.1667, 0.3252], ["H", 0.8333, 0.5, 0.3252], ["H", 0.0, 0.8333, 0.3252], ["H", 1.0, 0.3333, 0.3252], ["Ga", 0.0042, 0.5056, 0.9991], ["Ga", 0.1693, 0.8385, 0.9999], ["Ga", 0.9953, 0.9998, 0.9972], ["Ga", 0.1723, 0.3372, 0.9995], ["Ga", 0.3313, 0.6689, 0.0003], ["Ga", 0.3348, 0.1678, 0.0006], ["Ga", 0.501, 0.5018, 0.0021], ["Ga", 0.6672, 0.8286, 0.9993], ["Ga", 0.5024, 0.0009, 0.0047], ["Ga", 0.6672, 0.3335, 0.0009], ["Ga", 0.8317, 0.6665, 0.9999], ["Ga", 0.8357, 0.1692, 0.0016], ["N", 0.1666, 0.6724, 0.0135], ["N", 0.3355, 0.0017, 0.0138], ["N", 0.1647, 0.165, 0.0115], ["N", 0.335, 0.5042, 0.0134], ["N", 0.5029, 0.8333, 0.0125], ["N", 0.5003, 0.3328, 0.0131], ["N", 0.6688, 0.6676, 0.0147], ["N", 0.8312, 0.9992, 0.0121], ["N", 0.6682, 0.1676, 0.0143], ["N", 0.8349, 0.5009, 0.0123], ["N", 0.9999, 0.8357, 0.0114], ["N", 0.0051, 0.3376, 0.0122], ["Ga", 0.1663, 0.6674, 0.0529], ["Ga", 0.3325, 0.9998, 0.0536], ["Ga", 0.1655, 0.166, 0.0521], ["Ga", 0.3334, 0.5006, 0.053], ["Ga", 0.5007, 0.832, 0.0531], ["Ga", 0.5001, 0.3332, 0.053], ["Ga", 0.6674, 0.667, 0.0535], ["Ga", 0.8331, 0.9992, 0.0523], ["Ga", 0.6676, 0.1676, 0.0539], ["Ga", 0.8342, 0.5008, 0.0525], ["Ga", 0.9997, 0.8339, 0.052], ["Ga", 0.0016, 0.3349, 0.0525], ["N", 0.0, 0.5, 0.0658], ["N", 0.1667, 0.8333, 0.0658], ["N", 0.0, 0.0, 0.0658], ["N", 0.1667, 0.3333, 0.0658], ["N", 0.3333, 0.6667, 0.0658], ["N", 0.3333, 0.1667, 0.0658], ["N", 0.5, 0.5, 0.0658], ["N", 0.6667, 0.8333, 0.0658], ["N", 0.5, 0.0, 0.0658], ["N", 0.6667, 0.3333, 0.0658], ["N", 0.8333, 0.6667, 0.0658], ["N", 0.8333, 0.1667, 0.0658], ["Ga", 0.0, 0.5, 0.1055], ["Ga", 0.1667, 0.8333, 0.1055], ["Ga", 0.0, 0.0, 0.1055], ["Ga", 0.1667, 0.3333, 0.1055], ["Ga", 0.3333, 0.6667, 0.1055], ["Ga", 0.3333, 0.1667, 0.1055], ["Ga", 0.5, 0.5, 0.1055], ["Ga", 0.6667, 0.8333, 0.1055], ["Ga", 0.5, 0.0, 0.1055], ["Ga", 0.6667, 0.3333, 0.1055], ["Ga", 0.8333, 0.6667, 0.1055], ["Ga", 0.8333, 0.1667, 0.1055], ["N", 0.1667, 0.6667, 0.1185], ["N", 0.3333, 1.0, 0.1185], ["N", 0.1667, 0.1667, 0.1185], ["N", 0.3333, 0.5, 0.1185], ["N", 0.5, 0.8333, 0.1185], ["N", 0.5, 0.3333, 0.1185], ["N", 0.6667, 0.6667, 0.1185], ["N", 0.8333, 1.0, 0.1185], ["N", 0.6667, 0.1667, 0.1185], ["N", 0.8333, 0.5, 0.1185], ["N", 0.0, 0.8333, 0.1185], ["N", 1.0, 0.3333, 0.1185], ["Ga", 0.1667, 0.6667, 0.1583], ["Ga", 0.3333, 1.0, 0.1583], ["Ga", 0.1667, 0.1667, 0.1583], ["Ga", 0.3333, 0.5, 0.1583], ["Ga", 0.5, 0.8333, 0.1583], ["Ga", 0.5, 0.3333, 0.1583], ["Ga", 0.6667, 0.6667, 0.1583], ["Ga", 0.8333, 1.0, 0.1583], ["Ga", 0.6667, 0.1667, 0.1583], ["Ga", 0.8333, 0.5, 0.1583], ["Ga", 0.0, 0.8333, 0.1583], ["Ga", 1.0, 0.3333, 0.1583], ["N", 0.0, 0.5, 0.1713], ["N", 0.1667, 0.8333, 0.1713], ["N", 0.0, 0.0, 0.1713], ["N", 0.1667, 0.3333, 0.1713], ["N", 0.3333, 0.6667, 0.1713], ["N", 0.3333, 0.1667, 0.1713], ["N", 0.5, 0.5, 0.1713], ["N", 0.6667, 0.8333, 0.1713], ["N", 0.5, 0.0, 0.1713], ["N", 0.6667, 0.3333, 0.1713], ["N", 0.8333, 0.6667, 0.1713], ["N", 0.8333, 0.1667, 0.1713], ["Ga", 0.0, 0.5, 0.2111], ["Ga", 0.1667, 0.8333, 0.2111], ["Ga", 0.0, 0.0, 0.2111], ["Ga", 0.1667, 0.3333, 0.2111], ["Ga", 0.3333, 0.6667, 0.2111], ["Ga", 0.3333, 0.1667, 0.2111], ["Ga", 0.5, 0.5, 0.2111], ["Ga", 0.6667, 0.8333, 0.2111], ["Ga", 0.5, 0.0, 0.2111], ["Ga", 0.6667, 0.3333, 0.2111], ["Ga", 0.8333, 0.6667, 0.2111], ["Ga", 0.8333, 0.1667, 0.2111], ["N", 0.1667, 0.6667, 0.2241], ["N", 0.3333, 1.0, 0.2241], ["N", 0.1667, 0.1667, 0.2241], ["N", 0.3333, 0.5, 0.2241], ["N", 0.5, 0.8333, 0.2241], ["N", 0.5, 0.3333, 0.2241], ["N", 0.6667, 0.6667, 0.2241], ["N", 0.8333, 1.0, 0.2241], ["N", 0.6667, 0.1667, 0.2241], ["N", 0.8333, 0.5, 0.2241], ["N", 0.0, 0.8333, 0.2241], ["N", 1.0, 0.3333, 0.2241], ["H", 0.3333, 1.0, 0.2448], ["H", 0.1667, 0.1667, 0.2448], ["H", 0.3333, 0.5, 0.2448], ["H", 0.5, 0.8333, 0.2448], ["H", 0.6667, 0.6667, 0.2448], ["H", 0.6667, 0.1667, 0.2448], ["H", 0.8333, 0.5, 0.2448], ["H", 0.0, 0.8333, 0.2448], ["H", 1.0, 0.3333, 0.2448], ["N", 0.9989, 0.7364, 0.6455], ["Ti", 0.5253, 0.5406, 0.7182], ["O", 0.672, 0.3399, 0.8551], ["O", 0.0325, 0.5386, 0.9622], ["O", 0.6925, 0.6314, 0.738], ["O", 0.5832, 0.3212, 0.9062], ["O", 0.775, 0.2247, 0.7789], ["O", 0.9046, 0.5104, 0.6144], ["O", 0.5887, 0.0793, 0.741], ["O", 0.6354, 0.3247, 0.6075], ["O", 0.9482, 0.3184, 0.652], ["O", 0.7989, 0.662, 0.9624], ["O", 0.1016, 0.7236, 0.916], ["P", 0.727, 0.2189, 0.9485], ["O", 0.3488, 0.1471, 0.9634], ["Ti", 0.9895, 0.0297, 0.925], ["O", 0.6964, 0.262, 0.7033], ["O", 0.6929, 0.7909, 0.6039], ["Ti", 0.1517, 0.6315, 0.8018], ["O", 0.1716, 0.2897, 0.6571], ["O", 0.7889, 0.2828, 0.9217], ["Ti", 0.1779, 0.6272, 0.94], ["O", 0.3424, 0.3743, 0.9184], ["O", 0.7854, 0.9982, 0.8531], ["Ti", 0.6606, 0.8526, 0.6813], ["Ti", 0.1185, 0.4051, 0.7368], ["P", 0.4975, 0.3067, 0.6215], ["O", 0.6149, 0.4562, 0.8161], ["O", 0.7912, 0.4477, 0.6652], ["O", 0.984, 0.466, 0.7889], ["O", 0.6437, 0.5493, 0.6845], ["P", 0.8667, 0.372, 0.7687], ["P", 0.2636, 0.0206, 0.9451], ["O", 0.5167, 0.365, 0.7168], ["P", 0.9618, 0.7041, 0.9076], ["O", 0.0812, 0.2244, 0.9263], ["O", 0.9416, 0.8267, 0.9095], ["Ti", 0.5835, 0.6483, 0.6239], ["O", 0.672, 0.0204, 0.6984], ["P", 0.8838, 0.6368, 0.6236], ["N", 0.9481, 0.0999, 0.8107], ["Ti", 0.9946, 0.0936, 0.7741], ["O", 0.4418, 0.8824, 0.6594], ["P", 0.381, 0.6583, 0.7611], ["O", 0.8535, 0.5679, 0.8979], ["O", 0.8868, 0.7238, 0.7822], ["O", 0.4408, 0.8321, 0.9189], ["P", 0.658, 0.6487, 0.9528], ["O", 0.5626, 0.07, 0.8938], ["Ti", 0.6574, 0.0001, 0.768], ["N", 0.6536, 0.9739, 0.807], ["Ti", 0.6057, 0.364, 0.6863], ["O", 0.8938, 0.6375, 0.7082], ["O", 0.5925, 0.0644, 0.9446], ["Ti", 0.8149, 0.3431, 0.6407], ["O", 0.2329, 0.3648, 0.964], ["O", 0.7415, 0.6056, 0.6355], ["O", 0.9399, 0.3691, 0.7417], ["O", 0.8112, 0.8258, 0.6805], ["P", 0.1568, 0.8314, 0.633], ["O", 0.6415, 0.6261, 0.9223], ["O", 0.5015, 0.813, 0.7592], ["O", 0.1328, 0.3738, 0.6051], ["Ti", 0.8353, 0.6722, 0.6783], ["P", 0.4916, 0.982, 0.9189], ["O", 0.1112, 0.3636, 0.7005], ["P", 0.0421, 0.825, 0.7753], ["O", 0.7878, 0.4489, 0.7604], ["O", 0.0362, 0.1707, 0.8712], ["N", 0.8221, 0.1822, 0.6095], ["O", 0.1457, 0.6228, 0.8346], ["O", 0.827, 0.2132, 0.8749], ["P", 0.7959, 0.026, 0.8205], ["O", 0.192, 0.4828, 0.9243], ["O", 0.2214, 0.7401, 0.6262], ["Ti", 0.8446, 0.6286, 0.7461], ["O", 0.8293, 0.1921, 0.9645], ["P", 0.6089, 0.4302, 0.845], ["O", 0.0176, 0.0875, 0.6081], ["O", 0.1588, 0.8997, 0.6054], ["O", 0.5603, 0.9786, 0.6062], ["O", 0.2458, 0.9513, 0.6527], ["Ti", 0.4393, 0.0392, 0.6609], ["P", 0.6887, 0.0605, 0.6257], ["O", 0.3649, 0.0083, 0.9248], ["O", 0.5608, 0.7252, 0.7049], ["O", 0.5357, 0.5149, 0.9654], ["O", 0.4376, 0.561, 0.7516], ["O", 0.3264, 0.6392, 0.7909], ["P", 0.8858, 0.1098, 0.8756], ["O", 0.7233, 0.9731, 0.6439], ["P", 0.2144, 0.3608, 0.9329], ["O", 0.4963, 0.4469, 0.6097], ["O", 0.17, 0.0424, 0.926], ["O", 0.3716, 0.1861, 0.6067], ["O", 0.8424, 0.0241, 0.9032], ["O", 0.0761, 0.9792, 0.7768], ["Ti", 0.3552, 0.6957, 0.6431], ["O", 0.0452, 0.7833, 0.7456], ["O", 0.1079, 0.262, 0.7592], ["O", 0.3117, 0.6925, 0.9643], ["Ti", 0.5289, 0.4467, 0.9039], ["O", 0.6523, 0.7793, 0.9625], ["N", 0.5454, 0.4787, 0.8678], ["Ti", 0.032, 0.235, 0.6281], ["O", 0.6758, 0.304, 0.9642], ["O", 0.4101, 0.6459, 0.6081], ["P", 0.2258, 0.4125, 0.6779], ["O", 0.1891, 0.8857, 0.9623], ["O", 0.466, 0.0661, 0.6971], ["P", 0.6133, 0.1077, 0.7108], ["O", 0.9596, 0.9934, 0.9601], ["N", 0.2398, 0.5954, 0.7429], ["O", 0.6403, 0.1447, 0.6451], ["N", 0.493, 0.2753, 0.6528], ["O", 0.5404, 0.7069, 0.6534], ["O", 0.3585, 0.4419, 0.6929], ["N", 0.2498, 0.5522, 0.663], ["Ti", 0.6951, 0.2598, 0.8871], ["O", 0.9, 0.7184, 0.5981], ["O", 0.1403, 0.8, 0.7934], ["O", 0.8171, 0.0072, 0.7587]]}, "definitions": "The barrier for holes is the channel's valence edge less the insulator's, and that for electrons is the insulator's conduction edge less the channel's. By our own rule, the glass's valence edge passes over one filled level for every 20 anions, which in oxides usually puts it 0.2 to 0.7 eV under the highest, and with nitrogen can put it further. Its conduction edge passes over up to as many empty levels that are spread over fewer than ten atoms.", "run_times": ["r²SCAN and HSE06 on the channel's crystal (4 atoms): 11 s on 16 vCPUs (Intel Xeon).", "melt, quench and vibrations of the glass with PET-MAD, 6 runs (107 atoms): 1,979 to 2,459 s each on 4 vCPUs (AMD EPYC).", "r²SCAN relaxation of the glass in the DFT code, 6 runs (107 atoms): 301 to 857 s each on 16 vCPUs (Intel Xeon).", "levels of the glass in the DFT code, once with HSE06 and twice with dielectric-dependent PBE0, 6 runs (107 atoms): 351 to 871 s each on 16 vCPUs (Intel Xeon).", "melt and quench of the insulator on the channel with PET-MAD, 10 runs (290 atoms): 789 to 1,749 s each on 16 vCPUs (AMD EPYC, Intel Xeon).", "r²SCAN relaxation of the stack in the DFT code, 10 runs (380 atoms): 482 to 1,601 s each on 16 vCPUs (Intel Xeon)."]}